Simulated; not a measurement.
{"formula": "La2IrSn2", "space_group": "C2/m", "property": "plasma frequency and Fermi velocity", "method": {"name": "r²SCAN", "program": "The DFT code and BoltzTraP2 26.3.1", "known_error": "In our tests on 28 metals, its plasma frequencies missed the measured ones by 13% in the median and were mostly too high, most of all in the magnets Fe and FeSn, at 1.7 and 2.6 times the measured."}, "notes": ["BoltzTraP2 interpolated the bands from 614 irreducible k-points. The sums over the Fermi surface are at 300 K, without spin–orbit coupling. The plasma frequency is Drude's, unscreened. All electrons are taken to have one mean free path λ, which isn't calculated. Correlations that make electrons heavier are left out."], "structure": {"cell": {"a": 12.049, "b": 4.262, "c": 12.606, "beta": 118.66}, "sites": [["La", "4i", 0.0855, 0, 0.3819], ["La", "4i", 0.2805, 0, 0.8559], ["Ir", "4i", 0.4294, 0, 0.2068], ["Sn", "4i", 0.0343, 0, 0.9075], ["Sn", "4i", 0.3711, 0, 0.3882]], "relaxed_in": "r²SCAN", "starting_structure": "a guess, made by putting other elements into a known structure and scaling its cell"}, "values": {"plasma_frequency_eV": 2.36, "rms_fermi_velocity_1e5_m_per_s": 3.69, "resistivity_times_mean_free_path_1e-16_ohm_m2": 34.8, "lowest_plasma_frequency_eV": 1.52, "highest_plasma_frequency_eV": 3.28, "resistivity_times_mean_free_path_along_best_axis_1e-16_ohm_m2": 19.6, "resistivity_times_mean_free_path_along_worst_axis_1e-16_ohm_m2": 70.7}, "ground_state": {"method": "r²SCAN", "program": "dft", "energy_above_hull_meV_per_atom": 50, "magnetic_order": "none"}, "notes_on_the_results": {"notes": ["The plasma frequency is 3.28 eV along b, 1.91 at 13° from c and 1.52 at 13° from the normal to the bc plane, with a root mean square of 2.36. On their own k-mesh, these sums have 0.45 states per eV and atom at the Fermi level.", "The resistivity times λ is 19.6 × 10⁻¹⁶ Ω m² along b, 47.7 at 10° from c and 70.7 at 10° from the normal to the bc plane, with a harmonic mean of 34.8.", "The remaining notes are on the crystal's structure and ground state.", "Another structure of this formula, one from Alexandria in space group C2/m too but with its atoms arranged differently, lies 31 meV per atom below the crystal."]}, "run_times": {"this_property": ["r²SCAN single point with band energies, 5 runs (10 atoms, 200 k-points): from 11 s (bands at 82 k-points) to 39 s (bands at 320 k-points) on 16 vCPUs, summing to 2.2 min.", "BoltzTraP2, band interpolation and Boltzmann transport, 3 runs (10 atoms, 7 bands): from 3 s (82 irreducible k-points) to 3 s (614 irreducible k-points) on 4 vCPUs (Intel Xeon), summing to 9 s.", "Together these used 36 vCPU-minutes."]}}